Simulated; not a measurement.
{"property": "binding energies and charge levels of a defect pair", "host": "α-quartz SiO₂", "formula": "SiO2", "space_group": "P3_221", "defect": "Ga on a site of Si next to an interstitial Li", "symbol": "Ga_Si–Li_i", "method": "The defects' values and the gaps are calculated by DFT, and not measured. The main ones are the hybrid HSE06's, with PBE0's and r²SCAN's beside them where those were obtained. The program is the DFT code, a plane-wave PAW code, at 420 eV, with one mean-value k-point in each supercell. In every functional the cell is held at r²SCAN's lattice, and the host's sites and the distances between them are r²SCAN's. At each charge r²SCAN relaxed many starts in the small cell (sites, bonds made or broken, spins and random moves), and the best of those in the main cell. HSE06 then relaxed the best few at the charges that might be stable, with further starts where a carrier might settle on one atom. PBE0, whose gap is wider, relaxed HSE06's lowest states again. Charged cells have Kumagai and Oba's correction (Phys. Rev. B 89, 195205), by our own code, with the static permittivity. Band edges are the perfect crystal's in the same functional, a hybrid's from a coarse mesh plus r²SCAN's change to a fine one, and they aren't shifted to the measured gap. As a check of the size, r²SCAN's lowest structures were relaxed again in the large cell. There is no spin–orbit coupling, dispersion term or vibrational energy. Each run's spin is collinear and fixed. Open shells with no net spin were tried only on dangling bonds in a covalent crystal, or where some moments had turned over by themselves. Holes on separate anions were mostly tried only with parallel spins, so their net spin is undecided.", "known_error": "Against 60 measured levels of pairs, most of them in Si and none a deep one in an oxide, this method's HSE06 missed by 0.09 eV on average and by at most 0.42, so close levels or spins may be in the wrong order, and 14 of the 60 came out metastable or at or beyond a band's edge. Against 18 measured binding energies HSE06 missed by 0.21 eV on average and by at most 0.74, nearly always binding too strongly. Other functionals' values weren't checked against measurements. Levels in wide-gap oxides and nitrides are probably less sure, since they move with the share of exact exchange. The large cell moved about 95% of r²SCAN's levels and bindings by 0.09 eV or less, though it tends to move a layered host's further. Searching 61 defects again, with three times the random moves, found a lower state in HSE06 for 5 of them, by 0.2 to 0.5 eV, and at 7 of 183 stable charges.", "definitions": "The two parts are nearest neighbours of their kinds of site, and an interstitial lies beside its partner or on an atom beside it. A binding energy is the separate parts' energy less the pair's, so it's positive where they attract. At a fixed charge the parts share it in the cheapest way that their counted states allow, which may leave a hole (h⁺) or an electron (e⁻) to the crystal. At a given Fermi level each has its own stable charge, and electrons come and go at that level. A neutral defect is the lowest of its neutral state and its charged ones with their carriers given to the crystal, at the band's edge or self-trapped. Each charge has the lowest sites, shape and spin that were found for it, so a level may join states on unlike sites. Levels are thermodynamic. Stable charges, structures and unlabelled values are HSE06's. A level at or just beyond an edge is of a localised state, and may lie inside the real gap, above all where HSE06's is too narrow. Another functional's values are for the same charges, from its own valence band, and may lie outside its own gap. They're left out where no such state was obtained in it, or its lowest isn't counted. A state isn't counted if a carrier has over 30% of its weight spread on the far half of the atoms, so shallow, hydrogen-like levels are missing, and such a donor or acceptor shows as charged across the gap. Nor is one in which the host breaks down at an extreme charge, by joining its anions with more holes than the parts bring or by further atoms leaving their sites, though most that have a milder charge's shape do count, as do most pairs with v_O at +2. Such states weren't searched in full. A state's energy is its cell's less the perfect cell's, with its electrons exchanged at the valence band's top and no reservoir for its atoms. Its nearest atoms are in Å from its middle. An atom's moment is the spin in its share of the cell, which can be a neighbour's dangling bond's. A small v is a vacancy.", "notes_with_values_in_HSE06_unless_they_name_another_method": ["Some of these results are doubtful; see the notes after them."], "band_gap_eV": {"HSE06": 7.78, "PBE0": 8.55, "r2SCAN": 6.6}, "binding_energies": {"at_fixed_charge": [{"reaction": "Ga_Si(0) + Li_i(+1) → Ga_Si–Li_i(+1)", "binding_eV": {"HSE06": 0.37, "PBE0": 0.37, "r2SCAN": 0.47, "r2SCAN_in_the_large_cell": 0.47}}, {"reaction": "Ga_Si(-1) + Li_i(+1) → Ga_Si–Li_i(0)", "binding_eV": {"HSE06": 1.39, "PBE0": 1.39, "r2SCAN": 1.37, "r2SCAN_in_the_large_cell": 1.36}}, {"reaction": "Ga_Si(-1) + Li_i(-1) → Ga_Si–Li_i(-2)", "binding_eV": {"HSE06": 0.07, "PBE0": 0.07, "r2SCAN": 0.25, "r2SCAN_in_the_large_cell": 0.29}}], "by_fermi_level_in_HSE06": [{"fermi_level": "the valence band's top", "reaction": "Ga_Si(+1) + Li_i(+1) + e⁻ → Ga_Si–Li_i(+1)", "binding_eV": {"HSE06": 0.22}}, {"fermi_level": "mid-gap", "reaction": "Ga_Si(-1) + Li_i(+1) → Ga_Si–Li_i(0)", "binding_eV": {"HSE06": 1.39}}, {"fermi_level": "the conduction band's bottom", "reaction": "Ga_Si(-1) + Li_i(-1) → Ga_Si–Li_i(-2)", "binding_eV": {"HSE06": 0.07}}], "between_neutral_defects_in_HSE06": {"binding_eV": {"HSE06": 7.44}, "with_their_carriers_in_the_crystal": []}}, "stable_charges_in_HSE06": [1, 0, -2], "charge_transition_levels": [{"transition": "(+1/0)", "above_valence_band_eV": {"HSE06": 0.37, "PBE0": 0.76, "r2SCAN": -0.11, "r2SCAN_in_the_large_cell": -0.09}, "below_conduction_band_in_HSE06_eV": 7.42}, {"transition": "(0/-2)", "above_valence_band_eV": {"HSE06": 7.42, "PBE0": 7.82, "r2SCAN": 6.45, "r2SCAN_in_the_large_cell": 6.43}, "below_conduction_band_in_HSE06_eV": 0.36}], "levels_of_metastable_charges_between": [{"transition": "(-1/-2)", "above_valence_band_eV": {"HSE06": 6.74, "r2SCAN": 5.81}, "below_conduction_band_in_HSE06_eV": 1.04}], "parts_alone": {"Ga_Si": {"stable_charges_in_HSE06": [1, 0, -1], "charge_transition_levels": [{"transition": "(+1/0)", "above_valence_band_eV": {"HSE06": 0.15, "PBE0": 0.53, "r2SCAN": -0.18, "r2SCAN_in_the_large_cell": -0.16}, "below_conduction_band_in_HSE06_eV": 7.63}, {"transition": "(0/-1)", "above_valence_band_eV": {"HSE06": 1.38, "PBE0": 1.77, "r2SCAN": 0.79, "r2SCAN_in_the_large_cell": 0.81}, "below_conduction_band_in_HSE06_eV": 6.4}]}, "Li_i": {"stable_charges_in_HSE06": [1, -1], "charge_transition_levels": [{"transition": "(+1/-1)", "above_valence_band_eV": {"HSE06": 6.76, "PBE0": 7.16, "r2SCAN": 5.89, "r2SCAN_in_the_large_cell": 5.89}, "below_conduction_band_in_HSE06_eV": 1.02}], "levels_of_metastable_charges_between": [{"transition": "(+1/0)", "above_valence_band_eV": {"HSE06": 7.43, "r2SCAN": 6.48}, "below_conduction_band_in_HSE06_eV": 0.35}, {"transition": "(0/-1)", "above_valence_band_eV": {"HSE06": 6.1, "r2SCAN": 5.29}, "below_conduction_band_in_HSE06_eV": 1.69}]}}, "states": [{"method": "HSE06", "charge": 2, "stable_for_fermi_levels_eV": null, "net_spin_μB": 2, "structure": "One Li lies between the sites, with 4 O at 1.93 to 1.99 Å and 2 Si at 2.55 to 2.61 Å. One Ga lies on a 4-fold site of Si, with 4 O at 1.74 to 1.90 Å. Those two atoms are 3.29 Å apart. Its largest moments, in μB, are 0.80 on O and 0.80 on O.", "energy_eV": {"HSE06": -3350.784}, "of_which_Kumagai_Oba_correction_eV": 1.464}, {"method": "HSE06", "charge": 1, "stable_for_fermi_levels_eV": [0.0, 0.37], "net_spin_μB": 1, "structure": "One Li lies between the sites, with 4 O at 1.93 to 2.00 Å, 1 Si at 2.59 Å and 1 Ga at 2.63 Å. One Ga lies on a 4-fold site of Si, with 4 O at 1.74 to 1.93 Å and 1 Li at 2.63 Å. Those two atoms are 2.63 Å apart. Its largest moments, in μB, are 0.83 on O.", "energy_eV": {"HSE06": -3351.34}, "of_which_Kumagai_Oba_correction_eV": 0.411, "nearest_atoms": ["Li -0.59 -1.18 0.05", "Ga 0.59 1.18 -0.05", "O 0.15 2.74 -0.70", "O 0.68 -0.28 -1.12", "O -0.45 0.37 1.20", "O 2.32 1.44 0.75", "O -0.46 -3.04 0.65", "O -2.30 -1.95 -0.64"], "next_state_found": {"method": "HSE06", "higher_by_eV": {"HSE06": 0.06}, "net_spin_μB": 1, "structure": "One Li lies between the sites, with 4 O at 1.89 to 1.99 Å, 1 Ga at 2.54 Å and 1 Si at 2.58 Å. One Ga lies on a 4-fold site of Si, with 4 O at 1.74 to 1.93 Å and 1 Li at 2.54 Å. Those two atoms are 2.54 Å apart. Its largest moments, in μB, are 0.83 on O."}}, {"method": "HSE06", "charge": 0, "stable_for_fermi_levels_eV": [0.37, 7.42], "net_spin_μB": 0, "structure": "One Li lies between the sites, with 4 O at 1.89 to 2.00 Å and 1 Si at 2.61 Å. One Ga lies on a 4-fold site of Si, with 4 O at 1.77 to 1.85 Å. Those two atoms are 2.64 Å apart.", "energy_eV": {"HSE06": -3350.975}, "of_which_Kumagai_Oba_correction_eV": 0, "nearest_atoms": ["Li 1.32 0.00 0.00", "Ga -1.32 0.00 0.00", "O -2.30 1.32 0.65", "O -2.32 -1.31 -0.65", "O -0.03 0.62 -1.17", "O -0.03 -0.62 1.17", "O 2.88 -1.06 -0.65", "O 2.88 1.07 0.66"], "next_state_found": {"method": "HSE06", "higher_by_eV": {"HSE06": 0.06}, "net_spin_μB": 0, "structure": "One Li lies between the sites, with 4 O at 1.86 to 1.99 Å, 1 Ga at 2.55 Å and 1 Si at 2.60 Å. One Ga lies on a 4-fold site of Si, with 4 O at 1.77 to 1.85 Å and 1 Li at 2.55 Å. Those two atoms are 2.55 Å apart."}}, {"method": "HSE06", "charge": -1, "stable_for_fermi_levels_eV": null, "net_spin_μB": 1, "structure": "One Ga lies 0.44 Å from a 4-fold site of Si, with 4 O at 1.85 to 2.11 Å. One Li lies between the sites, with 4 O at 1.80 to 2.05 Å. Those two atoms are 2.74 Å apart. Its largest moments, in μB, are 0.48 on Ga, 0.14 on O and 0.13 on O.", "energy_eV": {"HSE06": -3342.873}, "of_which_Kumagai_Oba_correction_eV": 0.278}, {"method": "HSE06", "charge": -2, "stable_for_fermi_levels_eV": [7.42, 7.78], "net_spin_μB": 0, "structure": "One O lies between the sites, with 2 Si at 1.69 to 1.76 Å and 1 Li at 1.94 Å. One Li lies between the sites, with 5 O at 1.92 to 2.43 Å and 1 Ga at 2.51 Å. One Ga lies 0.73 Å from a 4-fold site of Si, with 3 O at 1.85 to 2.03 Å, 1 Si at 2.49 Å and 1 Li at 2.51 Å. A 2-fold site of O is empty, 1.65 Å from the O, 2.45 Å from the Li and 1.16 Å from the Ga. Of the host's other atoms, these have drawn together: Si–Si from 3.06 to 2.57 Å.", "energy_eV": {"HSE06": -3336.131}, "of_which_Kumagai_Oba_correction_eV": 1.207, "nearest_atoms": ["O 0.37 0.14 1.20", "Li 0.70 -1.36 0.03", "Ga -0.64 0.41 -1.15", "Si 0.54 1.71 0.61", "Si 1.83 0.16 2.20", "O -1.52 0.31 -2.77", "O -1.13 -1.47 -0.55", "O 1.07 -0.54 -1.69", "O 2.30 -1.17 1.24", "O 1.85 1.75 1.73"], "next_state_found": {"method": "HSE06", "higher_by_eV": {"HSE06": 0.03}, "net_spin_μB": 0, "structure": "One O lies between the sites, with 2 Si at 1.70 to 1.71 Å. One Ga lies 0.49 Å from a 4-fold site of Si, with 3 O at 1.85 to 1.96 Å and 1 Si at 2.35 Å. One Li lies between the sites, with 4 O at 1.80 to 2.10 Å. A 2-fold site of O is empty, 1.57 Å from the O, 1.23 Å from the Ga and 3.52 Å from the Li."}}], "search": {"charges_tried": [-4, -3, -2, -1, 0, 1, 2], "r2SCAN_relaxations_in_the_small_cell": 478, "r2SCAN_relaxations_in_the_main_cell": 57, "HSE06_relaxations": 26}, "host_crystal": {"lattice": "relaxed in r²SCAN", "primitive_cell_Å": ["4.9208 0.0000 0.0000", "-2.4604 4.2615 0.0000", "0.0000 0.0000 5.4165"], "atoms_Å": ["Si 2.3079 0.0000 3.6110", "Si -1.1539 1.9987 1.8055", "Si 1.3064 2.2628 0.0000", "O -1.0889 3.1153 2.9720", "O 0.3069 1.7608 1.1665", "O 0.7820 3.6469 4.7775", "O 3.2424 0.6146 2.4444", "O 1.3715 1.1462 4.2499", "O 2.7673 2.5007 0.6389"], "static_permittivity_in_r2SCAN_xx_yy_zz": [4.4, 4.4, 4.6], "supercells": {"small": {"atoms": 72, "nearest_image_Å": 10.1}, "main": {"atoms": 144, "nearest_image_Å": 13, "matrix": [[-2, 1, 0], [-2, -3, 0], [2, 1, 2]], "k_point": [0.23, -0.23, -0.25]}, "large": {"atoms": 288, "nearest_image_Å": 16.9}}}, "notes_on_the_results": {"notes_with_values_in_HSE06_unless_they_name_another_method": ["Ga_Si–Li_i(-2) is metastable: in r²SCAN the same atoms are 0.12 eV lower as another defect, which isn't counted and wasn't itself searched. There: One Li lies 0.48 Å from a 4-fold site of Si, with 4 O at 1.72 to 2.04 Å and 1 Ga at 2.38 Å. One Ga lies between the sites, with 3 O at 1.89 to 1.97 Å, 1 Li at 2.38 Å and 1 Si at 2.40 Å. Those two atoms are 2.38 Å apart.", "Ga_Si–Li_i(-2) is metastable: in HSE06 the same atoms are 0.18 eV lower as another defect, which isn't counted and wasn't itself searched. There: One Li lies 0.53 Å from a 4-fold site of Si, with 4 O at 1.73 to 2.05 Å and 1 Ga at 2.44 Å. One Ga lies between the sites, with 3 O at 1.89 to 1.98 Å, 1 Li at 2.44 Å and 1 Si at 2.56 Å. Those two atoms are 2.44 Å apart.", "Ga_Si–Li_i(-2) has more of the host's atoms off their sites than at 0, so its further carriers may be held by the rearranged host as much as by the defect.", "Ga_Si–Li_i(-2) has more electrons than such parts usually hold, near the conduction band, so some may be the host's own.", "In r²SCAN, at some Fermi levels, the atoms of Ga_Si–Li_i are lower as another defect of charge -2, which isn't counted. There: One Li lies 0.48 Å from a 4-fold site of Si, with 4 O at 1.72 to 2.04 Å and 1 Ga at 2.38 Å. One Ga lies between the sites, with 3 O at 1.89 to 1.97 Å, 1 Li at 2.38 Å and 1 Si at 2.40 Å. Those two atoms are 2.38 Å apart.", "Li_i(-1) has more of the host's atoms off their sites than at +1, so its further carriers may be held by the rearranged host as much as by the defect."]}, "run_times": ["search of many r²SCAN relaxations, four at a time, in the small cell, 10 runs (72 to 73 atoms): 738 to 2,326 s each on 16 vCPUs (AMD EPYC).", "r²SCAN relaxation, in the main cell, 58 runs: 29 to 224 s each on 8 vCPUs (AMD EPYC, Intel Xeon).", "HSE06 band edges, in the primitive cell (9 atoms): 14 s on 32 vCPUs (AMD EPYC).", "r²SCAN band edges, in the primitive cell, 2 runs (9 atoms): 5 to 16 s each on 32 vCPUs (AMD EPYC).", "HSE06 relaxation, in the main cell, 27 runs: 5 to 19 s each on one H100.", "r²SCAN relaxation, in the large cell: 27 s on 32 vCPUs (AMD EPYC).", "r²SCAN relaxation, in the large cell, 3 runs: 5 to 10 s each on one H100.", "PBE0 relaxation, in the main cell, 4 runs: 5 to 10 s each on one H100.", "PBE0 band edges, in the primitive cell (9 atoms): 12 s on 32 vCPUs (AMD EPYC)."]}